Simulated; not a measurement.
{"formula": "CuBr", "space_group": "F-43m", "property": "the elastic constants, and the bulk, shear and Young's moduli", "method": {"name": "small strains, starting from the crystal as relaxed in vdW-DF3-opt2", "program": "VASP 6.6.1", "run_in": "vdW-DF3-opt2", "as_run": ["VASP strained the relaxed crystal, in vdW-DF3-opt2."], "in_general": "The cell is strained slightly along each independent direction, its atoms are relaxed, and the elastic constants are read from the stresses, in the ground state's own method and magnetic order. The moduli are Hill's means for a dense polycrystal at 0 K. They say how a perfect crystal gives at first, and nothing of when it yields or breaks. Our DFT code, VASP or ABINIT gives the forces and stresses, and our own scripts fit the constants to them. Outside our DFT code they also relax the atoms, and they correct VASP's stress for its cutoff."}, "notes": ["VASP strained the relaxed crystal, in vdW-DF3-opt2."], "structure": {"cell": {"a": 5.661}, "sites": [["Cu", "4a", 0, 0, 0], ["Br", "4c", 0.25, 0.25, 0.25]], "relaxed_in": "vdW-DF3-opt2", "starting_structure": "a measured one from the Crystallography Open Database"}, "values": {"bulk_modulus_in_GPa": 49, "shear_modulus_in_GPa": 10, "Young's_modulus_in_GPa": 29}, "notes_on_the_results": {"notes": ["Elastic constants in GPa (atoms relaxed under strains of about 1%): C₁₁ = 56.5, C₁₂ = 45.5, C₄₄ = 15.9.", "A polycrystal, by Hill's mean: bulk modulus 49.1 GPa, shear modulus 10.4 GPa, Young's modulus 29.2 GPa, Poisson's ratio 0.40."]}, "run_times": {"this_calculation": ["The learned potential PET-OMat, finite-difference Hessian to precondition DFT's relaxation, 2 runs (2 atoms): 8 to 9 s each on 4 vCPUs (AMD EPYC).", "VASP, vdW-DF3-opt2 relaxation in a fixed cell for the elastic constants, 2 runs (2 atoms, 20×20×20 k-mesh, 2 steps): 2.9 to 4.7 min each on 16 vCPUs.", "Together these used 2.0 vCPU-hours."]}}